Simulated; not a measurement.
{"formula": "CsMnTc2O8", "space_group": "C2/m", "property": "relaxed structure and formation energy", "method": {"name": "r²SCAN", "program": "dft", "known_error": "On oxides and halides in our tests, it missed measured formation enthalpies by 0.07 eV per atom and volumes by 1% on average. Its competing phases and elements may have used any of our builds. Put on one zero, their energies agreed within 0.13 meV per atom in nine of ten, but about one magnetic run in fifty ended in another state."}, "notes": ["A learned potential took the relaxation's first steps, and DFT finished it. No distortion of lower symmetry was looked for, except any that an order of spins or orbitals brings, so the crystal may be unstable against one.", "The hull is built from a list of measured and predicted phases of these elements, in the same method. Most of those were relaxed by a learned potential and then loosely by DFT, which in a few left the potential's cell as it was.", "In our tests the cohesive energies of 22 transition metals missed by 0.4 eV per atom on average, and a compound carries its elements' errors in proportion.", "The density takes Tc's mass number as 98.", "The states at the Fermi level are averaged over about 0.1 eV.", "A label such as O1 counts that element's sites, in the structure's order.", "Our list of phases has no other structure of this formula, so none was compared.", "Technetium has no stable isotope, so this crystal is radioactive.", "Without a U, r²SCAN can turn an insulating oxide or halide with moments into a metal.", "r²SCAN can give a metal moments that are too large, or that the real one lacks, and can choose the wrong order."], "caution": "Some of these results are doubtful; see the notes after them.", "values": {"formation_energy_eV_per_atom": -1.748, "energy_above_hull_meV_per_atom": 101, "cohesive_energy_eV_per_atom": 5.01, "band_gap_eV": 0.0, "states_at_fermi_level_per_eV_per_atom": 0.38, "unenhanced_sommerfeld_coefficient_mJ_per_K2_per_mol_of_atoms": 0.9, "density_g_per_cm3": 3.76, "volume_Å3_per_atom": 18.81, "magnetic_order": "ferromagnetic", "kind_of_order_is_decided_in_this_method": false, "net_moment_μB_per_formula_unit": 4.0, "dimensions_of_bonding": 3, "is_polar": false, "nearest_neighbours_Å": {"Tc–O": 1.72, "Mn–O": 2.03, "Cs–O": 3.17}, "neighbours": {"Cs": "10 O (4 at 3.17, 2 at 3.20 and 4 at 3.43 Å)", "Mn": "6 O (2 at 2.03 and 4 at 2.10 Å) [MnO₆ octahedron]", "Tc": "4 O (1 at 1.72, 1 at 1.74 and 2 at 1.75 Å) [TcO₄ tetrahedron]", "O1": "1 Tc at 1.74 Å and 1 Mn at 2.03 Å (Tc–O–Mn 149°)", "O2": "1 Tc at 1.72 Å and 3 Cs (1 at 3.20 and 2 at 3.43 Å)", "O3": "1 Tc at 1.75 Å, 1 Mn at 2.10 Å (Tc–O–Mn 139°) and 1 Cs at 3.17 Å"}, "shortest_distances_of_other_pairs_Å": {"Mn–Tc": 3.61, "Cs–Tc": 3.98}, "lowest_mixture_of_other_formulas": [{"formula": "CsTcO4", "space_group": "Pnma", "share_of_atoms": 0.5, "formation_energy_eV_per_atom": -1.86, "structure_is_from": "the Materials Project"}, {"formula": "MnO2", "space_group": "P4_2/mnm", "share_of_atoms": 0.25, "formation_energy_eV_per_atom": -2.008, "structure_is_from": "the Materials Project"}, {"formula": "TcO2", "space_group": "P2_1/c", "share_of_atoms": 0.25, "formation_energy_eV_per_atom": -1.667, "structure_is_from": "the Materials Project"}], "energy_above_that_mixture_meV_per_atom": 101}, "structure": {"cell": {"a": 9.093, "b": 5.836, "c": 8.564, "beta": 96.68}, "sites": [["Cs", "2a", 0, 0, 0], ["Mn", "2c", 0, 0, 0.5], ["Tc", "4i", 0.3776, 0, 0.6965], ["O", "4i", 0.2237, 0, 0.5548], ["O", "4i", 0.3215, 0, 0.8818], ["O", "8j", 0.0177, 0.2535, 0.3291]], "relaxed_in": "r²SCAN", "before_relaxation": {"source": "a calculated one from the Alexandria database", "space_group": "C2/m", "cell": {"a": 9.663, "b": 5.921, "c": 8.705, "beta": 93.82}, "sites": [["Cs", "2a", 0, 0, 0], ["Mn", "2c", 0, 0, 0.5], ["Tc", "4i", 0.3629, 0, 0.7039], ["O", "4i", 0.212, 0, 0.5789], ["O", "4i", 0.3184, 0, 0.8954], ["O", "8j", 0.0382, 0.2541, 0.3291]]}}, "notes_on_the_results": {"notes": ["Through its 6 O, Mn shares corners with 6 Tc. Through its 4 O, Tc shares corners with 3 Mn. That count leaves out Cs.", "The formation energy is relative to bcc Cs, antiferromagnetic δ-Mn (lower in r²SCAN than its usual form), hcp Tc and O₂ molecules.", "The magnetic order is undecided, since the lowest states are too close to rank with confidence.", "Its Fermi level lies about 0.3 eV above a gap of about 0.7 eV, with 1 electron between them for every 12 atoms."]}, "run_times": {"relaxation_and_ground_state": ["The learned potential PET-OMat, first guess at the structure, which DFT may not use (12 atoms): 8 s on 4 vCPUs (Intel Xeon).", "r²SCAN single point (12 atoms, 48 k-points, spin-polarised): 20 s on 4 vCPUs (Intel Xeon).", "r²SCAN single point, 23 runs (spin-polarised): from 4 s (12 atoms, 120 k-points, light settings) to 75 s (24 atoms, 64 k-points, light settings) on 16 vCPUs, summing to 7.0 min.", "r²SCAN relaxation, 4 runs (spin-polarised): from 17 s (12 atoms, 180 k-points, 8 steps) to 92 s (24 atoms, 96 k-points, 8 steps) on 16 vCPUs, summing to 2.5 min.", "r²SCAN single point with band energies, 3 runs (12 atoms, 480 k-points, spin-polarised): from 13 s (bands at 40 k-points) to 61 s (bands at 298 k-points) on 16 vCPUs, summing to 1.7 min.", "Together these used 3.0 vCPU-hours."]}}